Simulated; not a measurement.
{"formula": "MnGeAs2", "space_group": "I-42d", "property": "the gap and the moments in a hybrid functional", "method": {"name": "a hybrid functional, starting from the crystal as relaxed in r²SCAN", "program": "dft", "settings": {"hybrid": "r2SCANh"}, "run_in": "r²SCANh", "as_run": ["The DFT code calculated the crystal as relaxed in r²SCAN, with no atom moved and in its magnetic order, in r²SCANh, which has 10% exact exchange at every range, with the rest of exchange and correlation from r²SCAN."], "in_general": "Bands and any moments are made self-consistent in the hybrid from the ground state's magnetic order, with atoms held and without spin–orbit coupling. The less a crystal screens, the more exact exchange it needs. In our tests against 125 nonmagnetic solids' measured gaps, HSE06 was mostly nearer where PBE0 gave under 5 eV, which averaged 0.5 too wide. PBE0 was nearer above. Beyond 6.5 eV both fell short. The DFT code gives the levels and the moments, and our own scripts find the band edges among them."}, "notes": ["The DFT code calculated the crystal as relaxed in r²SCAN, with no atom moved and in its magnetic order, in r²SCANh, which has 10% exact exchange at every range, with the rest of exchange and correlation from r²SCAN."], "structure": {"cell": {"a": 5.823, "c": 11.066}, "sites": [["Mn", "4a", 0, 0, 0], ["Ge", "4b", 0, 0, 0.5], ["As", "8d", 0.2619, 0.25, 0.125]], "relaxed_in": "r²SCAN", "starting_structure": "a calculated one from the Alexandria database"}, "values": {"band_gap_by_r²SCANh_in_eV": 1.66}, "notes_on_the_results": {"notes": ["Band gap (r²SCANh): 1.66 eV, indirect, from Γ to the zone-boundary point k = (0, 0, 1). The least direct gap is 1.98 eV, at a point near k = (0, 0, 0.15). r²SCAN's own gap is 1.08 eV, and its least direct gap is 1.41 eV. Here k is in the reciprocal axes of the conventional cell.", "Moments in r²SCANh: Mn 4.21 (4.09 before) μB, with a net moment of 0.00 μB per formula unit."]}, "run_times": {"this_calculation": ["r²SCANh single point with band energies (8 atoms, 75 k-points, bands at 6 k-points, spin-polarised): 2.0 min on 16 vCPUs (Intel Xeon)."]}}